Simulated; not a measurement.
{"formula": "ZrTi3C2Sb2", "space_group": "P3m1", "property": "plasma frequency and Fermi velocity", "method": {"name": "r²SCAN", "program": "The DFT code and BoltzTraP2 26.3.1", "known_error": "In our tests on 28 metals, its plasma frequencies missed the measured ones by 13% in the median and were mostly too high, most of all in the magnets Fe and FeSn, at 1.7 and 2.6 times the measured."}, "notes": ["BoltzTraP2 interpolated the bands from 492 irreducible k-points. The sums over the Fermi surface are at 300 K, without spin–orbit coupling. The plasma frequency is Drude's, unscreened. All electrons are taken to have one mean free path λ, which isn't calculated. Correlations that make electrons heavier are left out."], "structure": {"cell": {"a": 3.295, "c": 13.347}, "sites": [["Zr", "1a", 0, 0, 0], ["Ti", "1a", 0, 0, 0.3394], ["Ti", "1b", "1/3", "2/3", 0.4999], ["Ti", "1b", "1/3", "2/3", 0.8247], ["C", "1c", "2/3", "1/3", 0.4197], ["C", "1c", "2/3", "1/3", 0.9034], ["Sb", "1a", 0, 0, 0.6623], ["Sb", "1b", "1/3", "2/3", 0.1774]], "relaxed_in": "r²SCAN", "starting_structure": "a calculated one from the Open Quantum Materials Database"}, "values": {"plasma_frequency_eV": 4.67, "rms_fermi_velocity_1e5_m_per_s": 4.57, "resistivity_times_mean_free_path_1e-16_ohm_m2": 10.8, "lowest_plasma_frequency_eV": 3.44, "highest_plasma_frequency_eV": 5.18, "resistivity_times_mean_free_path_along_best_axis_1e-16_ohm_m2": 8.71, "resistivity_times_mean_free_path_along_worst_axis_1e-16_ohm_m2": 20.9}, "ground_state": {"method": "r²SCAN", "program": "dft", "energy_above_hull_meV_per_atom": 59, "magnetic_order": "none"}, "notes_on_the_results": {"notes": ["The plasma frequency is 5.18 eV in the ab plane and 3.44 along c, with a root mean square of 4.67. On their own k-mesh, these sums have 0.63 states per eV and atom at the Fermi level.", "The resistivity times λ is 8.71 × 10⁻¹⁶ Ω m² in the ab plane and 20.9 along c, with a harmonic mean of 10.8."]}, "run_times": {"this_property": ["r²SCAN single point with band energies (8 atoms, 432 k-points, bands at 88 k-points): 23 s on 4 vCPUs (AMD EPYC).", "r²SCAN single point with band energies, 4 runs (8 atoms, 432 k-points): from 12 s (bands at 198 k-points) to 21 s (bands at 320 k-points) on 16 vCPUs (AMD EPYC), summing to 63 s.", "BoltzTraP2, band interpolation and Boltzmann transport, 3 runs (8 atoms, 8 bands): from 5 s (88 irreducible k-points) to 5 s (492 irreducible k-points) on 4 vCPUs (AMD EPYC), summing to 15 s.", "Together these used 19 vCPU-minutes."]}}